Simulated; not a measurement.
{"formula": "SrNi5As3", "space_group": "Cmcm", "property": "vacancy", "of": {"defect": "As vacancy", "site": ["As", "8f", 0, 0.3786, 0.5401], "charge": 0}, "method": {"name": "r²SCAN supercell, relaxed in a fixed cell", "program": "dft", "known_error": "In 25 pure metals the vacancy's energy was 0.3 eV from the measured one on average and up to 1.1 eV off; no alloy or metallic compound was checked, and of magnetic compounds only two oxides, whose O vacancies were 0.3 and 0.9 eV too high."}, "notes": ["It is in a supercell of 90 atoms that repeats every 11.1 Å.", "In the compound the chemical potential of As is at most its element's, and wherever it is lower, the vacancy costs less by as much.", "An element's sites are numbered in the order in which the structure lists them."], "values": {"formation_energy_with_its_atom_put_in_its_element_eV": 2.86, "the_same_with_no_atom_moved_eV": 3.13, "element_as": "black As (space group Cmce, not its usual form)", "change_of_net_moment_muB": 0.0}, "structure": {"cell": {"a": 3.731, "b": 12.141, "c": 11.845}, "sites": [["Sr", "4c", 0, 0.1649, 0.25], ["Ni", "4a", 0, 0, 0], ["Ni", "8f", 0, 0.1927, 0.5669], ["Ni", "8f", 0, 0.4526, 0.1445], ["As", "4c", 0, 0.8874, 0.25], ["As", "8f", 0, 0.3786, 0.5401]], "relaxed_in": "r²SCAN", "starting_structure": "a calculated one from the Materials Project"}, "ground_state": {"method": "r²SCAN", "program": "dft", "energy_above_hull_meV_per_atom": 0, "magnetic_order": "none"}, "notes_on_the_results": {"notes": ["Of the sites that DFT relaxed, the cheapest is As2.", "Relaxing moves the nearest atoms: 7 Ni by between 0.14 Å inwards and 0.14 Å outwards.", "A learned potential (PET-OMat) gave DFT its first guesses, and found no other low minimum by pushing the atoms around this vacancy. Also relaxed: As1, 0.70 eV higher (its largest move is Sr's 0.16 Å). That comparison is only on the relaxation's coarser k-points."]}, "run_times": {"this_property": ["The learned potential PET-OMat, relaxations of a supercell with a vacancy (89 atoms, 2 defect positions): 43 s on 16 vCPUs (AMD EPYC).", "r²SCAN relaxation in a fixed cell, 3 runs (16 k-points): from 2.0 min (89 atoms, 5 steps) to 2.6 min (89 atoms, 4 steps) on 16 vCPUs (Intel Xeon), summing to 6.8 min.", "r²SCAN single point, 8 runs: from 18 s (18 atoms, 640 k-points) to 9.4 min (89 atoms, 128 k-points) on 16 vCPUs, summing to 26 min.", "r²SCAN single point (18 atoms, 80 k-points): 17 s on 4 vCPUs (AMD EPYC 9R45).", "Together these used 9.0 vCPU-hours.", "Its runs, timed or not, include those on the perfect crystal, but not any shared ones behind its element's energy."]}}